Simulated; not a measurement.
{"formula": "Pd13In9", "space_group": "C2/m", "property": "electric field gradients and quadrupole couplings", "method": {"name": "r²SCAN", "program": "our DFT code", "known_error": "In our tests on 74 crystals, 83 quadrupole couplings of various elements lay typically 10% from the measured ones, and within 25% four times in five, though small ones can be far off."}, "notes": ["The gradients are for atoms at rest. Vzz is the tensor's principal value of largest size. A coupling is the size of eQVzz/h, for the isotope's tabulated quadrupole moment Q (Stone, IAEA, INDC(NDS)-0833, 2021). A site's number counts its element's sites in the structure's order.", "Spin–orbit coupling is left out, which can move the gradients at and beside In. In our tests it moved some heavy elements' by next to nothing, and Bi's in Bi₂Se₃ by over half."], "caution": "Some of these results are doubtful; see the notes after them.", "structure": {"cell": {"a": 11.212, "b": 8.848, "c": 9.533, "beta": 125.88}, "sites": [["Pd", "2a", 0, 0, 0], ["Pd", "4f", 0.25, 0.25, 0.5], ["Pd", "4h", 0, 0.2555, 0.5], ["Pd", "4i", 0.2574, 0, 0.01], ["Pd", "4i", 0.4528, 0, 0.6805], ["Pd", "8j", 0.1957, 0.262, 0.159], ["In", "2b", 0, 0.5, 0], ["In", "4i", 0.1747, 0, 0.614], ["In", "4i", 0.2953, 0, 0.3328], ["In", "8j", 0.0388, 0.2103, 0.809]], "relaxed_in": "r²SCAN", "starting_structure": "a guess, made by putting other elements into another crystal's structure, and relaxing or resizing it with learned potentials"}, "values": {"sites": {"Pd1": {"Vzz_1e21_V_per_m2": 8.12, "asymmetry": 0.52, "isotope": "105Pd", "quadrupole_coupling_size_MHz": 130, "highest_NQR_line_MHz": 37.1}, "Pd2": {"Vzz_1e21_V_per_m2": 8.08, "asymmetry": 0.57, "isotope": "105Pd", "quadrupole_coupling_size_MHz": 129, "highest_NQR_line_MHz": 36.6}, "Pd3": {"Vzz_1e21_V_per_m2": -6.77, "asymmetry": 0.34, "isotope": "105Pd", "quadrupole_coupling_size_MHz": 108, "highest_NQR_line_MHz": 31.7}, "Pd4": {"Vzz_1e21_V_per_m2": -4.78, "asymmetry": 0.49, "isotope": "105Pd", "quadrupole_coupling_size_MHz": 76.3, "highest_NQR_line_MHz": 21.9}, "Pd5": {"Vzz_1e21_V_per_m2": 5.26, "asymmetry": 0.22, "isotope": "105Pd", "quadrupole_coupling_size_MHz": 83.9, "highest_NQR_line_MHz": 24.9}, "Pd6": {"Vzz_1e21_V_per_m2": 5.3, "asymmetry": 0.19, "isotope": "105Pd", "quadrupole_coupling_size_MHz": 84.7, "highest_NQR_line_MHz": 25.2}, "In1": {"Vzz_1e21_V_per_m2": -11.8, "asymmetry": 0.1, "Vzz_axis": "along a (towards a neighbouring Pd)", "isotope": "115In", "quadrupole_coupling_size_MHz": 221, "highest_NQR_line_MHz": 36.8}, "In2": {"Vzz_1e21_V_per_m2": -16.5, "asymmetry": 0.58, "Vzz_axis": "along b", "isotope": "115In", "quadrupole_coupling_size_MHz": 308, "highest_NQR_line_MHz": 49.9}, "In3": {"Vzz_1e21_V_per_m2": 14.9, "asymmetry": 0.08, "Vzz_axis": "along a (towards a neighbouring Pd)", "isotope": "115In", "quadrupole_coupling_size_MHz": 279, "highest_NQR_line_MHz": 46.4}, "In4": {"Vzz_1e21_V_per_m2": -13.8, "asymmetry": 0.75, "Vzz_axis": "at 34° to its shortest bond (to Pd)", "isotope": "115In", "quadrupole_coupling_size_MHz": 258, "highest_NQR_line_MHz": 41.0}}}, "ground_state": {"method": "r²SCAN", "program": "our DFT code", "energy_above_hull_meV_per_atom": 0, "magnetic_order": "none"}, "notes_on_the_results": {"notes": ["By Löwdin's projections, In2's p orbital along the axis of Vzz holds 0.82 electrons, and the two across it 0.60 each on average; In3's p orbital along the axis of Vzz holds 0.56 electrons, and the two across it 0.74 each on average; In4's p orbital along the axis of Vzz holds 0.80 electrons, and the two across it 0.61 each on average. These counts move charge from anions to cations, so they compare only between sites with like neighbours, and to about 0.03 electron. In our tests such counts followed large changes of a gradient, but not always those of about 10%.", "The gradient at Pd1, Pd2, Pd3, Pd4, Pd5 and Pd6 is what is left of large parts that cancel. In our repeats of gradients over 0.3 × 10²¹ V/m² that passed our other checks, our DFT code's and VASP's sizes differed by over a quarter at 3 of 36 sites of Pd and 12 of 55 of Pt.", "At Pd1, Pd2, Pd3, Pd4, Pd5 and Pd6, a coarser mesh of k-points may change the gradient by up to a quarter, or by 0.04 × 10²¹ V/m² where it is small."]}, "run_times": {"this_property": ["Our DFT code, r²SCAN single point with electric field gradients, 2 runs (22 atoms): 49 s (245 k-points) and 2.0 min (567 k-points) on 16 vCPUs (Intel Xeon).", "Our DFT code, r²SCAN single point (22 atoms, 245 k-points): 65 s on 16 vCPUs (Intel Xeon).", "Together these used 63 vCPU-minutes."]}}